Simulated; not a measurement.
{"formula": "CeFe4P12", "space_group": "Im-3", "property": "doping limits", "method": {"name": "r²SCAN supercells of the charged native defects, at one k-point, corrected for their size, and set against HSE06's band edges", "program": "VASP 6.6.1, with our DFT code for the band edges and the permittivity, and pydefect 0.10.1 for the correction", "known_error": "Where two crystals' limits differed by 0.75 eV or more, the one with the lower value had reached the higher measured carrier density in 26 of 26 p-type pairs, mostly against three oxides, and 36 of 47 n-type ones, and in wide gaps the limits can be too hopeful by 0.7 eV or more."}, "notes": ["A limit is the Fermi level at which the first of these native defects costs nothing, and says nothing of whether a dopant dissolves or is shallow.", "The remaining notes are on the crystal's structure and ground state.", "r²SCAN leaves the 4f electron of trivalent Ce at the Fermi level, which can make an insulator a metal. A partly filled 4f shell has several states in r²SCAN, and a calculation can end in one that is up to 0.1 eV per atom above the lowest."], "structure": {"cell": {"a": 7.761}, "sites": [["Ce", "2a", 0, 0, 0], ["Fe", "8c", 0.25, 0.25, 0.25], ["P", "24g", 0, 0.151, 0.3513]], "relaxed_in": "r²SCAN", "starting_structure": "a calculated one from the Materials Project"}, "values": {"host_band_gap_eV": 1.15, "p_type_limit_above_valence_band_eV": -0.11, "n_type_limit_below_conduction_band_eV": 0.09, "growth_for_these_limits": "the best for each doping", "are_only_lower_bounds": true}, "ground_state": {"method": "r²SCAN", "program": "our DFT code", "energy_above_hull_meV_per_atom": 0, "magnetic_order": "none"}, "notes_on_the_results": {"notes": ["The limits are from vacancies of Ce, Fe and P; the vacancy of a whole P₄ group; interstitial Ce, Fe and P; the antisites Ce on Fe, Ce on P, Fe on Ce, Fe on P, P on Ce and P on Fe. Net charges are in brackets, with any spin. The elements' usual charges are no guide here, so each is taken with its electrons paired at growing charges of both signs, up to one that is too great for it, and beyond 4 only as far as its ions' full charges lead. One that involves only Ce keeps its usual charge, though. Unpaired electrons are tried where one of those states has a level for them. A listed state needn't be the defect's stable one anywhere in the gap, and at a high charge may include carriers that the host traps beside it. High spins are tried on an added Fe atom, but seldom on those around a defect. A defect that rebuilds its bonds in a way that wasn't calculated may cost less, which would make a limit too hopeful. No group was calculated as an interstitial. The supercell has 68 atoms, and its images lie 11.0 Å apart. There, at one mean-value k-point, away from Γ, VASP relaxed 215 defect structures with PBEsol, and then, with r²SCAN, each defect's best at each charge that it held. A relaxation stops, often at its first step in the second functional, once it is predicted to gain under 4 meV more in the first or 8 meV in the second, and that gain is counted. One that runs out of steps may have up to 50 meV left. The size correction (after Kumagai and Oba) uses a static permittivity of 38.", "Aligned by the mean electrostatic potential, HSE06's valence-band top lies 0.43 eV below r²SCAN's, and its conduction-band bottom 0.16 eV above r²SCAN's, whose gap is 0.56 eV with the supercell's settings. HSE06 may make the gap of a non-magnetic compound of Fe far too wide, as it does that of pyrite, FeS₂, by over 1 eV, and the limits then too deep. The chemical potentials are bounded by the crystal's competing phases, calculated in our DFT code with r²SCAN at 0 K. Any lower form of its own formula is ignored.", "p-type limit: −0.11 eV, counted from the valence-band top into the gap, and so inside the band. Only with the Fermi level there would interstitial Fe (4+) and P on Fe (3+) cost nothing. By HSE06's edges that is too near the edge to tell whether p-type doping is hindered. This is in the growth that favours p-type doping most, with chemical potentials, counted from the elements at 0 K, of −3.36 eV for Ce, −1.17 eV for Fe and −0.17 eV for P, in equilibrium with solid CeP from the Materials Project.", "In that growth, with the Fermi level at the valence-band top, the formation energies, in the order in which the donors would pin it, are 0.43 eV for interstitial Fe (4+), 0.32 eV for P on Fe (3+), 0.63 eV for P on Fe (4+, spin 1/2), 0.80 eV for interstitial Fe (3+, spin 1/2), 0.78 eV for P on Fe (2+, spin 1/2), 2.03 eV for interstitial P (4+, spin 1/2), 2.08 eV for the Fe vacancy (4+), 2.76 eV for Ce on P (5+, spin 1), 3.62 eV for Ce on P (6+, spin 1/2), 1.22 eV for interstitial Fe (2+, spin 1), 4.54 eV for Ce on P (7+), 3.57 eV for Fe on P (5+, spin 2), 2.98 eV for Ce on P (4+, spin 1/2), 2.29 eV for interstitial P (3+, spin 1), 3.12 eV for Fe on P (4+, spin 3/2), 2.46 eV for the Fe vacancy (3+, spin 1/2), 4.68 eV for Ce on Fe (5+, spin 3/2), 5.07 eV for interstitial Ce (5+, spin 1/2), 4.14 eV for Ce on Fe (4+), 3.25 eV for the P vacancy (3+), 2.24 eV for the Fe vacancy (2+), 3.37 eV for Ce on P (3+), 2.60 eV for the P vacancy (2+, spin 1/2), 5.23 eV for interstitial Ce (4+), 4.05 eV for Fe on P (3+), 2.73 eV for interstitial P (2+, spin 1/2), 4.44 eV for Ce on Fe (3+, spin 1/2), 3.67 eV for Fe on P (2+, spin 3/2), 5.69 eV for interstitial Ce (3+, spin 1/2), 3.89 eV for Ce on P (2+, spin 1/2), 4.89 eV for Ce on Fe (2+, spin 1), 10.27 eV for the P₄ vacancy (4+), 2.86 eV for the Fe vacancy (+, spin 1/2), 3.00 eV for the P vacancy (+), 9.53 eV for the P₄ vacancy (3+, spin 1/2), 3.32 eV for interstitial P (+), 3.36 eV for Fe on P (+, spin 1), 3.41 eV for Fe on Ce (+, spin 3/2), 3.63 eV for P on Ce (+), 4.43 eV for Ce on P (+, spin 1), 8.93 eV for the P₄ vacancy (2+), 5.66 eV for Ce on Fe (+, spin 1/2) and 9.32 eV for the P₄ vacancy (+, spin 1/2). Where a defect costs more at a greater charge, by these energies it never takes that charge with the Fermi level in the gap. Interstitial Fe (4+) has 6 P at 2.17 to 2.26 Å.", "n-type limit: 0.09 eV, counted from the conduction-band bottom into the gap. With the Fermi level there, the Ce vacancy (4−) costs nothing. By HSE06's edges that is too near the edge to tell whether n-type doping is hindered. This is in the growth that favours n-type doping most, with chemical potentials, counted from the elements at 0 K, of −3.11 eV for Ce, −0.47 eV for Fe and −0.43 eV for P, in equilibrium with solid CeP from the Materials Project and solid FeP from the Materials Project.", "In that growth, with the Fermi level at the conduction-band bottom, the formation energies, in the order in which the acceptors would pin it, are −0.37 eV for the Ce vacancy (4−), 0.67 eV for the Ce vacancy (3−, spin 1/2), 1.83 eV for Fe on Ce (3−, spin 3/2), 2.11 eV for Fe on Ce (2−), 2.54 eV for Fe on P (2−, spin 5/2), 2.97 eV for the P vacancy (2−, spin 3/2), 3.31 eV for interstitial Fe (2−), 8.77 eV for the P₄ vacancy (5−, spin 3/2), 4.44 eV for the Fe vacancy (2−), 9.20 eV for the P₄ vacancy (4−), 2.41 eV for P on Ce (−), 2.76 eV for Fe on P (−, spin 2), 2.86 eV for the P vacancy (−, spin 1), 3.53 eV for interstitial Fe (−, spin 1/2), 8.60 eV for the P₄ vacancy (2−, spin 2), 5.00 eV for Ce on P (−) and 8.78 eV for the P₄ vacancy (−, spin 3/2). Where a defect costs more at a greater charge, by these energies it never takes that charge with the Fermi level in the gap. Around the Ce vacancy (4−), its 12 nearest P (at first 2.97 Å away) move about 0.1 Å inwards, and its 8 nearest Fe (at first 3.36 Å away) move about 0.05 Å outwards.", "The P₄ vacancy (6+), the P₄ vacancy (5+), Fe on Ce (2+), P on Ce (3+) and P on Ce (2+) are left out, since each doesn't hold that charge here, and takes electrons from the valence band or from distant atoms. Interstitial Fe (+), P on Fe (+), the Fe vacancy (4−), the Fe vacancy (−), the Fe vacancy (3−), the P vacancy (3−), the P₄ vacancy (3−), interstitial Fe (4−), interstitial Fe (3−), interstitial P (−), Ce on Fe (2−), Ce on P (3−), Ce on P (2−), Fe on Ce (4−), Fe on P (3−), P on Ce (3−), P on Ce (2−) and P on Fe (−) are left out, since each doesn't hold that charge here, and gives electrons to the conduction band or to distant atoms. Ce on Fe (−) is left out, since it gave no energy, so a limit may in truth lie deeper in the gap. Whether a defect holds a charge was tested only in PBEsol or r²SCAN, so a state that is left out might be held with the Fermi level between r²SCAN's band edge and HSE06's. Both limits lie beyond r²SCAN's own band edges, so such a state could pin the Fermi level sooner. One of the runs for each of interstitial Fe (2−), interstitial Fe (−, spin 1/2) and Fe on Ce (4−) gave no usable energy, so a cheaper form may have been missed. A hole or an electron in a wide orbital that is made of a band's own states is taken to move with that band's edge from r²SCAN to HSE06. The formation energies above include that change, which is 0.43 eV for the Fe vacancy (3+, spin 1/2), 0.86 eV for the P vacancy (3+), 1.72 eV for the P₄ vacancy (4+), 0.86 eV for the P₄ vacancy (3+, spin 1/2), 0.16 eV for Ce on Fe (+, spin 1/2), 0.43 eV for Ce on Fe (5+, spin 3/2), 1.72 eV for Ce on P (7+), 0.86 eV for Ce on P (6+, spin 1/2), 0.43 eV for Fe on P (5+, spin 2), 0.43 eV for Fe on P (2+, spin 3/2), 0.86 eV for P on Ce (+), 0.43 eV for P on Fe (4+, spin 1/2), 0.43 eV for the Ce vacancy (3−, spin 1/2), 0.65 eV for the Fe vacancy (2−), 0.33 eV for the P vacancy (2−, spin 3/2), 0.49 eV for the P₄ vacancy (2−, spin 2), 0.98 eV for the P₄ vacancy (4−), 0.33 eV for the P₄ vacancy (−, spin 3/2), 0.65 eV for the P₄ vacancy (5−, spin 3/2), 0.33 eV for Ce on P (−), 0.16 eV for Fe on P (−, spin 2) and 0.16 eV for Fe on P (2−, spin 5/2).", "The remaining notes are on the crystal's structure and ground state.", "At its size, the gap in r²SCAN is typically 20 to 40% too narrow, by our tests, and can be under half the real one."]}, "run_times": {"this_property": ["Our DFT code, r²SCAN single point (17 atoms, 4×4×4 k-mesh): 22 s on 4 vCPUs (Intel Xeon Platinum 8175M).", "Our DFT code, HSE06 single point with band energies (17 atoms, 4×4×4 k-mesh, bands at 1 k-point): 54 s on 16 vCPUs (Intel Xeon).", "Our DFT code, r²SCAN single point with band energies (17 atoms, 5×5×5 k-mesh, bands at 4 k-points): 10 s on 4 vCPUs (Intel Xeon).", "Our DFT code, r²SCAN DFPT Γ-point phonons, permittivity and Born charges with their ground state (17 atoms, 6×6×6 k-mesh, 8×8×8 k-mesh for the field's response in a reduced basis): 9.9 min on 16 vCPUs (AMD EPYC).", "pydefect, finite-size charge corrections, 325 runs: 1 to 4 s each on 4 vCPUs, summing to 13 min.", "Its runs, timed or not, include those on the perfect crystal, and any on an element, but not those behind its hull of competing phases."]}}